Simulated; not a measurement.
{"formula": "Sr2AuAs", "space_group": "Fm-3m", "property": "Seebeck coefficient against doping and temperature", "of": {"carriers": "electrons"}, "method": {"name": "Boltzmann equation at a constant relaxation time, on HSE06's bands with spin–orbit coupling, as our own script fitted them to its levels and r²SCAN's", "program": "The DFT code and BoltzTraP2 26.3.1", "known_error": "In our tests on 16 doped crystals with gaps under 1 eV in r²SCAN, it missed 66 measured coefficients by 20 μV/K in the median, and nine in ten by under 70."}, "notes": ["BoltzTraP2 interpolated the bands from 368 k-points that symmetry leaves distinct, and misses further points near the edges by about 1 meV.", "Each mass is that of one parabolic band with as many electrons and the same conductivity or Seebeck coefficient. Those are of the electrons alone, and count the undoped crystal's own among them.", "While one sign of carrier conducts, the coefficient depends on how the relaxation time changes with energy, and not on its length. The second set of values has scattering in proportion to the density of states, which in doped crystals missed measurements by more, nearly always falling short, and sometimes had the wrong sign.", "The highest power factor is sought among the dopings of 10¹⁷ to 10²¹ per cm³ that give the coefficient the carriers' own sign, and leave the Fermi level within 0.5 eV of the gap.", "Doping only moves the Fermi level in the static crystal's bands, which is crude at 10²¹ per cm³. Phonon drag and polarons are left out, and whether the crystal can be so doped or so heated isn't calculated."], "caution": "Some of these results are doubtful; see the notes after them.", "structure": {"cell": {"a": 7.561}, "sites": [["Sr", "8c", 0.25, 0.25, 0.25], ["Au", "4a", 0, 0, 0], ["As", "4b", 0.5, 0.5, 0.5]], "relaxed_in": "r²SCAN+rVV10", "starting_structure": "a calculated one from the Materials Project"}, "values": {"net_doping_per_cm3": [1e+18, 1e+19, 1e+20, 1e+21], "seebeck_coefficient_microvolt_per_K": {"300 K": [-504, -308, -136, -46], "600 K": [-603, -412, -224, -86], "900 K": [-228, -452, -282, -119]}, "seebeck_coefficient_with_scattering_by_density_of_states_microvolt_per_K": {"300 K": [-444, -250, -83, 4], "600 K": [-525, -338, -151, -17], "900 K": [-61, -361, -203, -49]}, "conductivity_over_relaxation_time_1e18_per_ohm_m_s": {"300 K": [0.18, 1.8, 17, 120], "600 K": [0.16, 1.6, 15, 110], "900 K": [0.39, 1.4, 13, 98]}, "undoped_seebeck_coefficient_microvolt_per_K": {"600 K": -97, "900 K": -62}, "undoped_seebeck_coefficient_with_scattering_by_density_of_states_microvolt_per_K": {"600 K": 126, "900 K": 87}, "undoped_conductivity_over_relaxation_time_1e18_per_ohm_m_s": {"600 K": 0.019, "900 K": 0.36}, "undoped_carriers_of_each_sign_per_cm3": {"600 K": 6.5e+16, "900 K": 1.5e+18}, "fermi_level_above_the_conduction_band_bottom_eV": {"300 K": [-0.09, -0.02, 0.06, 0.24], "600 K": [-0.23, -0.11, 0.02, 0.22], "900 K": [-0.36, -0.23, -0.05, 0.19]}, "conductivity_mass_in_electron_masses": {"300 K": [0.15, 0.16, 0.16, 0.23], "600 K": [0.18, 0.18, 0.19, 0.25], "900 K": [0.21, 0.21, 0.22, 0.29]}, "seebeck_mass_in_electron_masses": {"300 K": [1.1, 1.1, 1.1, 1.5], "600 K": [1.2, 1.2, 1.3, 1.5], "900 K": [1.3, 1.3, 1.4, 1.5]}, "highest_power_factor_over_relaxation_time_1e10_W_per_m_K2_s": {"300 K": 32, "600 K": 93, "900 K": 150}, "doping_at_that_power_factor_per_cm3": {"300 K": 2e+20, "600 K": 4e+20, "900 K": 6e+20}, "seebeck_coefficient_at_that_power_factor_microvolt_per_K": {"300 K": -113, "600 K": -135, "900 K": -155}, "gap_of_these_bands_eV": 0.72}, "ground_state": {"method": "r²SCAN+rVV10", "program": "dft", "energy_above_hull_meV_per_atom": 37, "magnetic_order": "none"}, "notes_on_the_results": {"notes": ["The bands are r²SCAN's, corrected by a fit to HSE06's own levels at 56 k-points. Near the edges the fit misses a point that is left out of it by about 3 meV, on average.", "The bands have a gap of 0.72 eV, against a gap of 0.68 eV in r²SCAN with spin–orbit coupling.", "Within 0.3 eV of their bottom, the conduction bands have minima at a point near k = (0.43, 0.01, 0.01) (6 valleys) and at L (4 valleys, 0.09 eV higher). Here k is in the reciprocal axes of the conventional cell. Valleys with a barrier of under 15 meV between them count as one.", "The undoped crystal's own electrons and holes change the coefficient by 10 μV/K or more up to 10¹⁹ per cm³ at 900 K, and the second set's often at heavier doping and lower temperature too. Those values hang on the gap, and on giving electrons and holes the same relaxation time.", "The undoped values hang on the gap, and the coefficient above all on the assumption that electrons and holes have the same relaxation time. At 600 and 900 K the two sets disagree even in its sign, so the bands alone don't settle it. At 600 K they hold only for a perfect crystal, since a real one's defects can outnumber so few carriers. At 300 K the gap is too wide for the sums to give them.", "The remaining notes are on the crystal's structure and ground state.", "At its size, the gap in r²SCAN+rVV10 is typically 20 to 40% too narrow, by our tests, and can be under half the real one."]}, "run_times": {"this_property": ["r²SCAN single point, 2 runs (4 atoms): 5 s (7×7×7 k-mesh) and 7 s (5×5×5 k-mesh) on 4 vCPUs (AMD EPYC).", "r²SCAN single point with band energies, 4 runs (4 atoms, 6×6×6 k-mesh): from 7 s (bands at 26 k-points) to 9 s (bands at 47 k-points) on 4 vCPUs (AMD EPYC), summing to 32 s.", "r²SCAN+SOC single point with band energies, 4 runs (4 atoms, 6×6×6 k-mesh): from 12 s (bands at 13 k-points) to 18 s (bands at 20 k-points) on 4 vCPUs (Intel Xeon), summing to 57 s.", "r²SCAN+SOC single point with band energies, 3 runs (4 atoms, 6×6×6 k-mesh): from 14 s (bands at 123 k-points) to 22 s (bands at 79 k-points) on 16 vCPUs (Intel Xeon), summing to 55 s.", "Gaussian-process model of a hybrid's correction to the bands, 3 runs: 2 s each on 4 vCPUs (AMD EPYC), summing to 6 s.", "HSE06+SOC single point with band energies, 2 runs (4 atoms, 4×4×4 k-mesh, light settings): 49 s (bands at 28 k-points) and 74 s (bands at 20 k-points) on 16 vCPUs (Intel Xeon).", "BoltzTraP2, band interpolation and Boltzmann transport (4 atoms, 4 bands, 368 irreducible k-points): 14 s on 4 vCPUs (AMD EPYC).", "BoltzTraP2, band interpolation and search for valleys (4 atoms, 4 bands, 368 irreducible k-points): 12 s on 4 vCPUs (AMD EPYC).", "Together these used 56 vCPU-minutes."]}}